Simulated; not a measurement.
{"formula": "Cr3Fe3GeAs2", "space_group": "P-62m", "property": "optical response and colour of a metal", "method": {"name": "r²SCAN", "program": "dft", "known_error": "In our tests on 21 metals, its reflectance near 633 nm missed the measured one by 4 percentage points in the median, but by 19 to 28 in copper, TiN and AuAl₂, and in an earlier test by 38 in VN."}, "notes": ["The spectrum is that of independent particles, without local fields or spin–orbit coupling. The free electrons' damping isn't calculated, but taken as 0.1 eV. The transitions between bands are smeared by 0.1 eV, and their lifetimes, which would smooth peaks and dips, are left out.", "A reflectance is a flat surface's at normal incidence, and the colour is that of its mirror reflection in daylight. They and ε are means over polarisations. The film is free-standing and has that mean ε, and the sunlight is AM1.5G. The sphere is far smaller than the wavelength, and a value for a range is a mean over photon energy.", "These are the figures of the magnetic order that is given, and can change much with that order. The plasma energy and colour can be far off if the moments are false.", "The lowest plasmon is taken as the first energy at which ε₁ rises through zero with an ε₂ under 2, or under 5 if that zero is sharp. The strongest peak of energy loss can lie far higher. Over 8 eV ε₁ often grazes zero, so the plasmon can be many eV wide, and another zero could have counted. Its energy hasn't been tested against measurement.", "The remaining notes are on the crystal's structure and ground state.", "r²SCAN puts the magnetic metals Cr, Fe and Co too low in energy beside many of their compounds, so one that has been made can seem unstable, most of all where that element is among its competing phases.", "r²SCAN can give a metal moments that are too large, or that the real one lacks, and can choose the wrong order.", "r²SCAN's large moments on Cr made several metals' volumes over 5% too large in our tests."], "structure": {"cell": {"a": 6.143, "c": 3.919}, "sites": [["Cr", "3f", 0.4227, 0, 0], ["Fe", "3g", 0.7639, 0, 0.5], ["Ge", "1a", 0, 0, 0], ["As", "2d", "1/3", "2/3", 0.5]], "relaxed_in": "r²SCAN", "starting_structure": "a calculated one from the Materials Project"}, "values": {"unscreened_plasma_energy_of_free_electrons_eV": 3.16, "least_unscreened_plasma_energy_over_polarisations_eV": 2.69, "polarisation_of_plasmon_and_onset": "along c", "lowest_plasmon_eV": 19.65, "interband_onset_eV": null, "reflectance_percent": {"450 nm": 44, "550 nm": 44, "633 nm": 45, "650 nm": 46}, "permittivity_at_633_nm": {"ε1": 6.1, "ε2": 16}, "interband_ε2": {"0.5 eV": 35, "0.75 eV": 27, "1 eV": 20, "1.25 eV": 15, "1.5 eV": 16, "2 eV": 16, "3 eV": 12, "5 eV": 9.8}, "colour_CIELAB": {"L*": 73, "a*": 0, "b*": 1, "C*": 1}, "sunlight_absorbed_by_an_opaque_piece_percent": 52, "daylight_through_a_10_nm_film_percent": 28, "width_of_hyperbolic_range_eV": 0.0, "absorption_of_a_small_sphere_in_water_um2_per_um3": {"400 to 700 nm": 14, "700 to 1350 nm": 6.4}, "mean_interband_ε2_from_800_to_2500_nm": 21}, "ground_state": {"method": "r²SCAN", "program": "dft", "energy_above_hull_meV_per_atom": 114, "magnetic_order": "ferrimagnetic"}, "notes_on_the_results": {"notes": ["The free electrons' plasma energy is 3.16 eV (2.7 across c and 3.9 along c). The plasmon is given for light polarised along c, where the crystal conducts best. That polarisation's ε₁ first rises through zero at 1.24 eV, but with an ε₂ of 12 that is too damped to count as a plasmon. The lowest zero that is sharp, or has little loss, is the plasmon at 19.65 eV.", "For light polarised along c, the ε₂ of the transitions between bands is already over 1 at 0.3 eV, the lowest energy that is looked at, so no onset is given. A clear window, in which it stays under 1 just above the plasmon, is looked for only where the plasmon lies under 5 eV.", "At 633 nm, depending on the polarisation, it reflects 47% across c and 42% along c, a contrast of 4 points by the unrounded values.", "The absorption of a small sphere of it in water has no strong, clear peak between 0.5 and 5 eV, but rises to 45 μm² per μm³ by 5 eV. The sphere's plasmon needs ε₁ near −3.5 and a small ε₂.", "From 6.03 eV to 6.49 eV, ε₁ is negative for one polarisation and positive for another, and that is the widest of several such stretches. But to count as hyperbolic it has to be larger in size than ε₂ in both, and no such range is 0.05 eV wide. Within that stretch it comes nearest at 6.32 eV, where ε is −1.1 + 7.4i across c and 0.75 + 7.4i along c."]}, "run_times": {"this_property": ["r²SCAN single point with independent-particle optics (9 atoms, 832 k-points, 141 bands, k·p interpolation between the k-points, spin-polarised): 2.8 min on 4 vCPUs (AMD EPYC)."]}}